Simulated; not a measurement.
{"formula": "Bi4GeSe7", "space_group": "P-3m1", "property": "band gap under pressure", "method": {"name": "r²SCAN+rVV10, from cells of slightly less and more volume with the shape and atoms relaxed, at 0 K", "program": "dft", "known_error": "In our tests of r²SCAN on nine mostly stiff crystals without moments, the gap's dE/d ln V was on average 1.0 eV from the measured one and its dE/dP 7 meV per GPa, though a soft crystal's error per GPa can be many times that."}, "notes": ["Its molecules, chains or layers are only weakly bound to one another, so the modulus, and any slope per GPa, is rough.", "The remaining notes are on the crystal's structure and ground state.", "The ground state's two gaps alone don't show whether spin–orbit coupling has inverted the bands.", "Without spin–orbit coupling, the gap in r²SCAN+rVV10 of a compound of Pb, Bi or Po can be far wider than the real one, as it is in PbTe and Bi₂Te₃.", "With spin–orbit coupling a gap in r²SCAN+rVV10 is usually too narrow, unless the bands are inverted, so it needn't be nearer the real one than the gap without."], "caution": "Some of these results are doubtful; see the notes after them.", "structure": {"cell": {"a": 4.114, "c": 22.826}, "sites": [["Bi", "2d", "1/3", "2/3", 0.1542], ["Bi", "2d", "1/3", "2/3", 0.4147], ["Ge", "1a", 0, 0, 0], ["Se", "1b", 0, 0, 0.5], ["Se", "2c", 0, 0, 0.2228], ["Se", "2d", "1/3", "2/3", 0.654], ["Se", "2d", "1/3", "2/3", 0.9321]], "relaxed_in": "r²SCAN+rVV10", "starting_structure": "a calculated one from the Alexandria database"}, "values": {"gap_slope_with_pressure_meV_per_GPa": -142, "gap_slope_with_log_volume_eV": 4.69, "least_direct_gap_slope_with_log_volume_eV": 4.69, "hydrostatic_bulk_modulus_GPa": 33.1}, "ground_state": {"method": "r²SCAN+rVV10", "program": "dft", "energy_above_hull_meV_per_atom": 16, "band_gap_eV": 0.65, "band_gap_with_spin_orbit_eV": 0.11, "magnetic_order": "none"}, "notes_on_the_results": {"notes": ["With 2% less and more volume (steps of 0.02 in ln V), and the shape and atoms relaxed, the pressure changes by +0.74 and −0.58 GPa, which is a bulk modulus of 33.1 GPa. Each 1% of volume changes a by 0.17% and c by 0.65%.", "The r²SCAN+rVV10 gap changes by −94 meV when squeezed and by +94 meV when stretched, so dE/d ln V is 4.69 eV and dE/dP is −141.9 meV per GPa.", "The gap stays direct, so the least direct gap has nearly the same slope.", "Spin–orbit coupling more than halves the gap in r²SCAN+rVV10, so these values, which leave it out, may be far off."]}, "run_times": {"this_property": ["r²SCAN+rVV10 relaxation in a fixed cell, 7 runs (12 atoms, 144 k-points): from 9 s (3 steps) to 19 s (5 steps) on 16 vCPUs (AMD EPYC), summing to 1.7 min.", "r²SCAN+rVV10 single point with band energies, 3 runs (12 atoms, 144 k-points, bands at 26 k-points): 10 to 12 s each on 16 vCPUs (AMD EPYC), summing to 33 s.", "Together these used 35 vCPU-minutes."]}}